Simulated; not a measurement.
{"series": "Knocking Ge, kicked with any ligands of its own, off bare Ge(100), with buckled dimers (p(2×2)), along the normal, after a modification (12 in the cell, or 9.4 per nm²)", "what_changes": "the modifier, and with it the site", "about": "These values are gathered from the members' own records, and the series may have further members that aren't given here. A pair of members is compared in the methods that have both. The methods disagree on it if two put it in opposite orders, each by more than any stated margin, and it's otherwise too close to tell if one is within that margin. Signs are counted likewise. A percentage is null where the mean size is within the margin. Agreement between methods doesn't show that they're right.", "quantities": [{"quantity": "the least kick that takes it off, in eV", "methods_and_checks": ["Molecular dynamics in r²SCAN in VASP, on few k-points, with each threshold found to within 3%. Where surfaces are compared, each has one site, chosen for its few bonds to the host, and beside a foreign atom if any is. It needn't be the easiest site. A group's atoms all get the same velocity, and the threshold for a recoil of just one of them could be quite different. A sample was searched again in other functionals. Three thresholds in r²SCAN were checked against electron-beam damage. A threshold's largest part is the energy to free an atom, which was checked by 24 elements' cohesive energies, without zero-point or spin–orbit terms. In r²SCAN those are a mean of 0.36 eV (6%) off, and the differences between elements 0.51 eV (25%), of which 94% have the right sign. The three thresholds meet the marks that were set beforehand, but those differences miss theirs, of 20%, so a comparison between elemental solids is rough."], "members": [{"member": "added Cl: GeCl₃ from atom 65, with 1 bond to Ge", "note": "Its own record lists doubts.", "r²SCAN": 2.66}, {"member": "added F: GeF from atom 50, with 4 bonds to F and Ge", "note": "Its own record lists doubts.", "r²SCAN": 5.72}]}, {"quantity": "the frozen removal energy, in eV", "methods_and_checks": ["In VASP, on few k-points. The energy to take the kicked atoms far away with every atom frozen, theirs and the slab's, as single points on the r²SCAN structure. The slab and the free atoms are each neutral, and each the lowest that a few starting spins led to. The other methods start from r²SCAN's electronic states, and only rVV10 has long-range dispersion. Nothing relaxes, so it's more than a desorption energy. It can't be measured."], "members": [{"member": "added Cl: GeCl₃ from atom 65, with 1 bond to Ge", "note": "Its own record lists doubts.", "r²SCAN": 2.15, "r²SCAN+rVV10": 2.54, "PBEsol": 2.14, "RPBE": 1.34, "HSE06": 1.99}, {"member": "added F: GeF from atom 50, with 4 bonds to F and Ge", "note": "Its own record lists doubts.", "r²SCAN": 5.21, "r²SCAN+rVV10": 5.48, "PBEsol": 5.09, "RPBE": 3.87, "HSE06": 5.32}], "agreement": {"margin": 0.1, "all methods": {"on_each_member's_sign": {"agree": 2, "disagree": 0}, "on_each_pair's_order": {"agree": 1, "disagree": 0}}, "r²SCAN+rVV10 against r²SCAN": {"on_each_member's_sign": {"agree": 2, "disagree": 0}, "on_each_pair's_order": {"agree": 1, "disagree": 0}, "mean_difference": 0.33, "mean_absolute_difference_as_percent_of_the_mean_size": 9.0, "mean_absolute_difference_in_changes_between_members_as_percent_of_their_mean_size": 3.9}, "PBEsol against r²SCAN": {"on_each_member's_sign": {"agree": 2, "disagree": 0}, "on_each_pair's_order": {"agree": 1, "disagree": 0}, "mean_difference": -0.065, "mean_absolute_difference_as_percent_of_the_mean_size": 1.8, "mean_absolute_difference_in_changes_between_members_as_percent_of_their_mean_size": 3.6}, "RPBE against r²SCAN": {"on_each_member's_sign": {"agree": 2, "disagree": 0}, "on_each_pair's_order": {"agree": 1, "disagree": 0}, "mean_difference": -1.07, "mean_absolute_difference_as_percent_of_the_mean_size": 29.2, "mean_absolute_difference_in_changes_between_members_as_percent_of_their_mean_size": 17.3}, "HSE06 against r²SCAN": {"on_each_member's_sign": {"agree": 2, "disagree": 0}, "on_each_pair's_order": {"agree": 1, "disagree": 0}, "mean_difference": -0.025, "mean_absolute_difference_as_percent_of_the_mean_size": 3.7, "mean_absolute_difference_in_changes_between_members_as_percent_of_their_mean_size": 8.8}}}]}